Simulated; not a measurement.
{"formula": "CaMgPt2Si2", "space_group": "P-3m1", "property": "Bader charges", "method": {"name": "r²SCAN, with Bader's analysis of the density", "program": "our DFT code", "known_error": "In our tests on over 100 crystals, our DFT code's and VASP's mean charges of an element differed by 0.01 e in the median, and by about 0.3 e at most, in perchlorates, where our DFT code's match a calculation with all the electrons."}, "notes": ["A Bader charge is not an oxidation state: in a salt it's usually smaller, and in an alloy it also counts how the atoms share the space.", "Our own script averages the atoms' charges, and gives any maximum of the density on a bond between two like atoms of a non-metal or metalloid to those atoms.", "Electrons between the atoms, as in an electride, count as an atom's unless the density has a maximum there.", "The values leave out spin–orbit coupling."], "values": {"mean_charges_e": {"Ca": 1.46, "Mg": 1.65, "Pt": -1.94, "Si": 0.39}, "mean_basin_volumes_Å3": {"Ca": 13.8, "Mg": 5.1, "Pt": 28.3, "Si": 16.5}}, "structure": {"cell": {"a": 4.205, "c": 7.078}, "sites": [["Ca", "1a", 0, 0, 0], ["Mg", "1b", 0, 0, 0.5], ["Pt", "2d", "1/3", "2/3", 0.3065], ["Si", "2d", "1/3", "2/3", 0.7008]], "relaxed_in": "r²SCAN", "starting_structure": "a calculated one from the Alexandria database"}, "ground_state": {"method": "r²SCAN", "program": "our DFT code", "energy_above_hull_meV_per_atom": 26, "magnetic_order": "none"}, "run_times": {"this_property": ["Our DFT code, r²SCAN single point with Bader charges (6 atoms, 972 k-points): 15 s on 4 vCPUs (AMD EPYC)."]}}